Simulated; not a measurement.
{"formula": "Sc4Ru7Ge6", "space_group": "Im-3m", "property": "electric field gradients and quadrupole couplings", "method": {"name": "r²SCAN", "program": "dft", "known_error": "In our tests on 74 crystals, 83 quadrupole couplings of various elements lay typically 10% from the measured ones, and within 25% four times in five, though small ones can be far off."}, "notes": ["The gradients are for atoms at rest. Vzz is the tensor's principal value of largest size. A coupling is the size of eQVzz/h, for the isotope's tabulated quadrupole moment Q (Stone, IAEA, INDC(NDS)-0833, 2021). A site's number counts its element's sites in the structure's order."], "structure": {"cell": {"a": 8.11}, "sites": [["Sc", "8c", 0.25, 0.25, 0.25], ["Ru", "2a", 0, 0, 0], ["Ru", "12d", 0.25, 0, 0.5], ["Ge", "12e", 0.3104, 0, 0]], "relaxed_in": "r²SCAN", "starting_structure": "a calculated one from the Materials Project"}, "values": {"sites": {"Sc": {"Vzz_1e21_V_per_m2": 5.69, "asymmetry": 0.0, "Vzz_axis": "along ⟨111⟩", "isotope": "45Sc", "quadrupole_coupling_size_MHz": 30.3, "highest_NQR_line_MHz": 6.48}, "Ru1": {"Vzz_1e21_V_per_m2": 0.0}, "Ru2": {"Vzz_1e21_V_per_m2": 0.29, "asymmetry": 0.0, "isotope": "101Ru", "quadrupole_coupling_size_MHz": 3.25, "highest_NQR_line_MHz": 0.976}, "Ge": {"Vzz_1e21_V_per_m2": 0.97, "asymmetry": 0.0, "isotope": "73Ge", "quadrupole_coupling_size_MHz": 4.6, "highest_NQR_line_MHz": 0.766}}}, "ground_state": {"method": "r²SCAN", "program": "dft", "energy_above_hull_meV_per_atom": 12, "magnetic_order": "none"}, "notes_on_the_results": {"notes": ["Among the atoms of Sc, Vzz lies along 4 different directions.", "At Ru2 and Ge, a coarser mesh of k-points may change the gradient by up to a quarter, or by 0.04 × 10²¹ V/m² where it is small."]}, "run_times": {"this_property": ["r²SCAN single point with electric field gradients (17 atoms, 9×9×9 k-mesh): 7 s on 16 vCPUs (AMD EPYC).", "r²SCAN single point with electric field gradients (17 atoms, 7×7×7 k-mesh): 16 s on 4 vCPUs (AMD EPYC).", "Together these used 2.9 vCPU-minutes."]}}